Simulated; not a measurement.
{"series": "on hydroxylated β-Ga₂O₃(010), with 5.8 terminal OH and 5.8 bridging OH per nm²: a precursor of Si binds at O–H and loses Cl as HCl", "what_changes": "the rest of the precursor", "about": "These values are gathered from the members' own records, and the series may have further members that aren't given here. A pair of members is compared in the methods that have both. The methods disagree on it if two put it in opposite orders, each by more than any stated margin, and it's otherwise too close to tell if one is within that margin. Signs are counted likewise. A percentage is null where the mean size is within the margin. Agreement between methods doesn't show that they're right.", "quantities": [{"quantity": "the saddle's energy from the gas, in eV", "methods_and_checks": ["Plane-wave PAW DFT on slabs in VASP 6.6.1, with no zero-point terms. A learned potential proposed the structures, r²SCAN+rVV10 converged them, and any other method is a single point on those. This sort of step missed our check against measurements. Against 4 measured apparent activation energies, of silanes with silica's OH and of water with Al–CH₃, with zero-point terms added, r²SCAN+rVV10 was off by 0.27 eV on average (31% of their mean size), and too low in 2. On the same structures the error was 0.26 eV (30%) in HSE06-D3(BJ), 0.28 eV (33%) in rev-vdW-DF2, 0.48 eV (56%) in RPBE. Of 5 differences over 0.3 eV between those cases, r²SCAN+rVV10 had the right sign in 3, and was off by 0.45 eV (55%) on average. One reference was measured in supercritical CO₂, and one is our slope through two measured rates. No barrier of a metal precursor, or on a nitride, was checked. As a rough test of energies, one molecule's ligand exchanges in r²SCAN+rVV10 released this share of a whole cycle's measured heat, which includes the film's condensation: 72% for Al₂O₃. These checks, and any counts of repeated searches, are from calculations in our DFT code, another code. On our DFT code's structures for 81 cases, VASP's barriers and energies differed from that code's by a mean 0.016 eV in r²SCAN+rVV10 (1.4% of their mean size), by 0.009 eV or less in HSE06-D3(BJ) and RPBE (under 1%), and by 0.031 eV in rev-vdW-DF2 (3%). In the 38 quickest of 64 cases that were repeated whole, r²SCAN+rVV10's values differed by a median 0.013 eV (1%). But three of those searches ended with another path or site, and had values up to fourfold, or 1.5 eV, apart. RPBE has no dispersion term, so can put a state that dispersion binds, as it does a large adsorbed molecule, far too high. The methods' agreement is therefore also counted without it."], "members": [{"member": "SiCl₄", "note": "Its own record lists a doubt.", "r²SCAN+rVV10": -0.35, "HSE06-D3(BJ)": -0.35, "rev-vdW-DF2": -0.26, "RPBE": 0.86}, {"member": "SiH₂Cl₂", "note": "Its own record lists a doubt. Its barrier is out of a deeper well, in which a ligand has passed to the surface.", "r²SCAN+rVV10": -0.19, "HSE06-D3(BJ)": -0.23, "rev-vdW-DF2": -0.1, "RPBE": 0.71}], "agreement": {"margin": 0.03, "all methods but RPBE": {"on_each_member's_sign": {"agree": 2, "disagree": 0}, "on_each_pair's_order": {"agree": 1, "disagree": 0}}, "all methods": {"on_each_member's_sign": {"agree": 0, "disagree": 2}, "on_each_pair's_order": {"agree": 0, "disagree": 1}}, "HSE06-D3(BJ) against r²SCAN+rVV10": {"on_each_member's_sign": {"agree": 2, "disagree": 0}, "on_each_pair's_order": {"agree": 1, "disagree": 0}, "mean_difference": -0.02, "mean_absolute_difference_as_percent_of_the_mean_size": 7.4, "mean_absolute_difference_in_changes_between_members_as_percent_of_their_mean_size": 25.0}, "rev-vdW-DF2 against r²SCAN+rVV10": {"on_each_member's_sign": {"agree": 2, "disagree": 0}, "on_each_pair's_order": {"agree": 1, "disagree": 0}, "mean_difference": 0.09, "mean_absolute_difference_as_percent_of_the_mean_size": 33.3, "mean_absolute_difference_in_changes_between_members_as_percent_of_their_mean_size": 0.0}, "RPBE against r²SCAN+rVV10": {"on_each_member's_sign": {"agree": 0, "disagree": 2}, "on_each_pair's_order": {"agree": 0, "disagree": 1}, "mean_difference": 1.05, "mean_absolute_difference_as_percent_of_the_mean_size": 390.7, "mean_absolute_difference_in_changes_between_members_as_percent_of_their_mean_size": 193.8}}}, {"quantity": "the adsorption energy, in eV", "methods_and_checks": ["Plane-wave PAW DFT on slabs in VASP 6.6.1, with no zero-point terms. A learned potential proposed the structures, r²SCAN+rVV10 converged them, and any other method is a single point on those. This sort of step missed our check against measurements. Against 4 measured apparent activation energies, of silanes with silica's OH and of water with Al–CH₃, with zero-point terms added, r²SCAN+rVV10 was off by 0.27 eV on average (31% of their mean size), and too low in 2. On the same structures the error was 0.26 eV (30%) in HSE06-D3(BJ), 0.28 eV (33%) in rev-vdW-DF2, 0.48 eV (56%) in RPBE. Of 5 differences over 0.3 eV between those cases, r²SCAN+rVV10 had the right sign in 3, and was off by 0.45 eV (55%) on average. One reference was measured in supercritical CO₂, and one is our slope through two measured rates. No barrier of a metal precursor, or on a nitride, was checked. As a rough test of energies, one molecule's ligand exchanges in r²SCAN+rVV10 released this share of a whole cycle's measured heat, which includes the film's condensation: 72% for Al₂O₃. These checks, and any counts of repeated searches, are from calculations in our DFT code, another code. On our DFT code's structures for 81 cases, VASP's barriers and energies differed from that code's by a mean 0.016 eV in r²SCAN+rVV10 (1.4% of their mean size), by 0.009 eV or less in HSE06-D3(BJ) and RPBE (under 1%), and by 0.031 eV in rev-vdW-DF2 (3%). In the 38 quickest of 64 cases that were repeated whole, r²SCAN+rVV10's values differed by a median 0.013 eV (1%). But three of those searches ended with another path or site, and had values up to fourfold, or 1.5 eV, apart. RPBE has no dispersion term, so can put a state that dispersion binds, as it does a large adsorbed molecule, far too high. The methods' agreement is therefore also counted without it."], "members": [{"member": "SiCl₄", "note": "Its own record lists a doubt. In its adsorbed state a bond of the surface's own has already changed.", "r²SCAN+rVV10": -1.2, "HSE06-D3(BJ)": -1.26, "rev-vdW-DF2": -0.94, "RPBE": 1.14}, {"member": "SiH₂Cl₂", "note": "Its own record lists a doubt. In its adsorbed state a bond of the surface's own has already changed. Its barrier is out of a deeper well, in which a ligand has passed to the surface.", "r²SCAN+rVV10": -1.05, "HSE06-D3(BJ)": -1.06, "rev-vdW-DF2": -0.79, "RPBE": 0.82}], "agreement": {"margin": 0.03, "all methods but RPBE": {"on_each_member's_sign": {"agree": 2, "disagree": 0}, "on_each_pair's_order": {"agree": 1, "disagree": 0}}, "all methods": {"on_each_member's_sign": {"agree": 0, "disagree": 2}, "on_each_pair's_order": {"agree": 0, "disagree": 1}}, "HSE06-D3(BJ) against r²SCAN+rVV10": {"on_each_member's_sign": {"agree": 2, "disagree": 0}, "on_each_pair's_order": {"agree": 1, "disagree": 0}, "mean_difference": -0.035, "mean_absolute_difference_as_percent_of_the_mean_size": 3.1, "mean_absolute_difference_in_changes_between_members_as_percent_of_their_mean_size": 33.3}, "rev-vdW-DF2 against r²SCAN+rVV10": {"on_each_member's_sign": {"agree": 2, "disagree": 0}, "on_each_pair's_order": {"agree": 1, "disagree": 0}, "mean_difference": 0.26, "mean_absolute_difference_as_percent_of_the_mean_size": 23.1, "mean_absolute_difference_in_changes_between_members_as_percent_of_their_mean_size": 0.0}, "RPBE against r²SCAN+rVV10": {"on_each_member's_sign": {"agree": 0, "disagree": 2}, "on_each_pair's_order": {"agree": 0, "disagree": 1}, "mean_difference": 2.1, "mean_absolute_difference_as_percent_of_the_mean_size": 187.1, "mean_absolute_difference_in_changes_between_members_as_percent_of_their_mean_size": 313.3}}}, {"quantity": "the reaction energy, in eV", "methods_and_checks": ["Plane-wave PAW DFT on slabs in VASP 6.6.1, with no zero-point terms. A learned potential proposed the structures, r²SCAN+rVV10 converged them, and any other method is a single point on those. This sort of step missed our check against measurements. Against 4 measured apparent activation energies, of silanes with silica's OH and of water with Al–CH₃, with zero-point terms added, r²SCAN+rVV10 was off by 0.27 eV on average (31% of their mean size), and too low in 2. On the same structures the error was 0.26 eV (30%) in HSE06-D3(BJ), 0.28 eV (33%) in rev-vdW-DF2, 0.48 eV (56%) in RPBE. Of 5 differences over 0.3 eV between those cases, r²SCAN+rVV10 had the right sign in 3, and was off by 0.45 eV (55%) on average. One reference was measured in supercritical CO₂, and one is our slope through two measured rates. No barrier of a metal precursor, or on a nitride, was checked. As a rough test of energies, one molecule's ligand exchanges in r²SCAN+rVV10 released this share of a whole cycle's measured heat, which includes the film's condensation: 72% for Al₂O₃. These checks, and any counts of repeated searches, are from calculations in our DFT code, another code. On our DFT code's structures for 81 cases, VASP's barriers and energies differed from that code's by a mean 0.016 eV in r²SCAN+rVV10 (1.4% of their mean size), by 0.009 eV or less in HSE06-D3(BJ) and RPBE (under 1%), and by 0.031 eV in rev-vdW-DF2 (3%). In the 38 quickest of 64 cases that were repeated whole, r²SCAN+rVV10's values differed by a median 0.013 eV (1%). But three of those searches ended with another path or site, and had values up to fourfold, or 1.5 eV, apart. RPBE has no dispersion term, so can put a state that dispersion binds, as it does a large adsorbed molecule, far too high. The methods' agreement is therefore also counted without it."], "members": [{"member": "SiCl₄", "note": "Its own record lists a doubt. In RPBE another of its products lies lower.", "r²SCAN+rVV10": -1.04, "HSE06-D3(BJ)": -1.09, "rev-vdW-DF2": -0.82, "RPBE": 0.52}, {"member": "SiH₂Cl₂", "note": "Its own record lists a doubt. Its barrier is out of a deeper well, in which a ligand has passed to the surface.", "r²SCAN+rVV10": -0.55, "HSE06-D3(BJ)": -0.55, "rev-vdW-DF2": -0.43, "RPBE": 0.18}], "agreement": {"margin": 0.03, "all methods but RPBE": {"on_each_member's_sign": {"agree": 2, "disagree": 0}, "on_each_pair's_order": {"agree": 1, "disagree": 0}}, "all methods": {"on_each_member's_sign": {"agree": 0, "disagree": 2}, "on_each_pair's_order": {"agree": 0, "disagree": 1}}, "HSE06-D3(BJ) against r²SCAN+rVV10": {"on_each_member's_sign": {"agree": 2, "disagree": 0}, "on_each_pair's_order": {"agree": 1, "disagree": 0}, "mean_difference": -0.025, "mean_absolute_difference_as_percent_of_the_mean_size": 3.1, "mean_absolute_difference_in_changes_between_members_as_percent_of_their_mean_size": 10.2}, "rev-vdW-DF2 against r²SCAN+rVV10": {"on_each_member's_sign": {"agree": 2, "disagree": 0}, "on_each_pair's_order": {"agree": 1, "disagree": 0}, "mean_difference": 0.17, "mean_absolute_difference_as_percent_of_the_mean_size": 21.4, "mean_absolute_difference_in_changes_between_members_as_percent_of_their_mean_size": 20.4}, "RPBE against r²SCAN+rVV10": {"on_each_member's_sign": {"agree": 0, "disagree": 2}, "on_each_pair's_order": {"agree": 0, "disagree": 1}, "mean_difference": 1.15, "mean_absolute_difference_as_percent_of_the_mean_size": 144.0, "mean_absolute_difference_in_changes_between_members_as_percent_of_their_mean_size": 169.4}}}]}